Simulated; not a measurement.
{"formula": "ZrSiS", "space_group": "P4/nmm", "property": "sound speeds, the Debye temperature, and rough estimates of the thermal conductivity", "method": {"name": "Christoffel's equation for sound, starting from the crystal as relaxed in PBE", "program": "dft", "run_in": "PBE", "by_quantity": ["Debye temperature, longitudinal speed of sound, transverse speed of sound: PBE, from the elastic constants"], "in_general": "The elastic constants, from strained cells in the ground state's own method, give the speeds and the Debye temperature. Cahill's model gives the conductivity of a glass, and Slack's formula a rough one for the crystal, with no scattering calculated and the anharmonicity guessed from Poisson's ratio. In our test on 51 measured crystals, with r²SCAN's elastic constants, Slack's was typically off by a factor of 2.6, either way. The ground state's own program gives the stresses. Our own scripts fit the elastic constants to them, and apply the published formulas."}, "values": {"longitudinal_sound_speed_of_a_polycrystal_in_km/s": 7.06, "shear_sound_speed_of_a_polycrystal_in_km/s": 4.24, "Debye_mean_of_the_sound_speeds_in_km/s": 4.66, "highest_sound_speed_in_any_direction_in_km/s": 7.68, "lowest_sound_speed_in_any_direction_in_km/s": 3.76, "acoustic_impedance_of_a_polycrystal_in_MRayl": 34.5, "Debye_temperature_from_the_elastic_constants_in_K": 538, "least_lattice_thermal_conductivity_at_300_K_by_Cahill's_model_in_W/(m_K)": 1.08, "lattice_thermal_conductivity_at_300_K_by_Slack's_formula_in_W/(m_K)": null}, "structure": {"origin_choice": 2, "cell": {"a": 3.551, "c": 8.153}, "sites": [["Zr", "2c", 0.25, 0.25, 0.2687], ["Si", "2a", 0.75, 0.25, 0], ["S", "2c", 0.25, 0.25, 0.6222]], "relaxed_in": "PBE", "starting_structure": "a measured one from the Crystallography Open Database"}, "notes_on_the_results": {"notes": ["Sound, from the elastic constants by the DFT code's PBE: in a polycrystal 7.06 km/s lengthwise and 4.24 in shear, from a bulk modulus of 126 GPa, a shear modulus of 87.8 GPa and a density of 4.89 g/cm³. Its acoustic impedance is 34.5 MRayl.", "The three waves' speeds in km/s are 7.23, 5.05 and 4.15 along a; 6.14, 4.15 and 4.15 along c. Over all directions they range from 3.76 to 7.68.", "Debye temperature: 538 K, from a mean speed of 4.66 km/s, which is over the single crystal's directions and weights the slowest waves most.", "Cahill's model gives 1.08 W/(m K) at 300 K for the conductivity that its lattice would have as a glass, which is roughly the least that it could have.", "In PBE it is a metal, whose electrons carry and scatter heat, so Slack's estimate is left out."]}, "run_times": {"this_calculation": ["PBE relaxation in a fixed cell for the elastic constants, 4 runs (6 atoms, 3,249 k-points): from 12 s (4 steps) to 63 s (5 steps) on 16 vCPUs, summing to 2.1 min."]}}